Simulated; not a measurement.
{"formula": "Mg6Zn2In", "space_group": "Immm", "property": "relaxed structure and formation energy", "method": {"name": "r²SCAN", "program": "dft", "known_error": "On alloys and other crystals with few anions or none in our tests, it missed measured formation enthalpies by 0.05 eV per atom and volumes by 1.5% on average. Its competing phases and elements may have used any of our builds. Put on one zero, their energies agreed within 0.13 meV per atom in nine of ten, but about one magnetic run in fifty ended in another state."}, "notes": ["A learned potential took the relaxation's first steps, and DFT finished it. No distortion of lower symmetry was looked for, except any that an order of spins or orbitals brings, so the crystal may be unstable against one.", "The hull is built from a list of measured and predicted phases of these elements, in the same method. Most of those were relaxed by a learned potential and then loosely by DFT, which in a few left the potential's cell as it was.", "The states at the Fermi level are averaged over about 0.1 eV.", "A label such as Mg1 counts that element's sites, in the structure's order.", "The formation energy is relative to hcp Mg, hcp Zn and tetragonal In.", "Our list of phases has no other structure of this formula, so none was compared."], "values": {"formation_energy_eV_per_atom": -0.075, "energy_above_hull_meV_per_atom": 30, "cohesive_energy_eV_per_atom": 1.81, "band_gap_eV": 0.0, "states_at_fermi_level_per_eV_per_atom": 0.34, "unenhanced_sommerfeld_coefficient_mJ_per_K2_per_mol_of_atoms": 0.81, "density_g_per_cm3": 3.47, "volume_Å3_per_atom": 20.81, "magnetic_order": "none", "dimensions_of_bonding": 3, "is_polar": false, "nearest_neighbours_Å": {"Zn–Zn": 2.46, "Mg–Zn": 2.7, "Zn–In": 2.97, "Mg–In": 3.0}, "neighbours": {"Mg1": "3 Zn (1 at 2.70 and 2 at 2.84 Å), 1 In at 3.12 Å and 9 Mg at 3.22 to 3.57 Å", "Mg2": "2 Zn at 2.73 and 2.80 Å, 2 In at 3.00 and 3.01 Å and 9 Mg at 3.23 to 3.53 Å", "Mg3": "3 Zn (2 at 2.82 and 1 at 2.87 Å), 2 In at 3.01 and 3.29 Å and 9 Mg at 3.22 to 3.57 Å", "Zn1": "1 Zn at 2.61 Å, 8 Mg (2 at 2.73, 4 at 2.84 and 2 at 2.87 Å) and 1 In at 2.97 Å", "Zn2": "1 Zn at 2.46 Å and 8 Mg (2 at 2.70, 2 at 2.80 and 4 at 2.82 Å)", "In1": "2 Zn at 2.97 Å and 8 Mg at 3.01 Å", "In2": "12 Mg (4 at 3.00, 4 at 3.12 and 4 at 3.29 Å) [icosahedron]"}, "lowest_mixture_of_other_formulas": [{"formula": "Mg3In", "space_group": "Pm-3m", "share_of_atoms": 0.444, "formation_energy_eV_per_atom": -0.111, "structure_is_from": "the Materials Project"}, {"formula": "MgZn2", "space_group": "P6_3/mmc", "share_of_atoms": 0.333, "formation_energy_eV_per_atom": -0.165, "structure_is_from": "the Materials Project"}, {"formula": "Mg", "share_of_atoms": 0.222}], "energy_above_that_mixture_meV_per_atom": 30}, "structure": {"cell": {"a": 8.555, "b": 8.979, "c": 9.754}, "sites": [["Mg", "8l", 0, 0.2081, 0.1744], ["Mg", "8m", 0.2954, 0, 0.2508], ["Mg", "8n", 0.3098, 0.2825, 0], ["Zn", "4e", 0.1527, 0, 0], ["Zn", "4i", 0, 0, 0.3737], ["In", "2b", 0, 0.5, 0.5], ["In", "2d", 0.5, 0, 0.5]], "relaxed_in": "r²SCAN", "before_relaxation": {"source": "a calculated one from the Alexandria database", "space_group": "Immm", "cell": {"a": 8.644, "b": 9.137, "c": 9.733}, "sites": [["Mg", "8l", 0, 0.2123, 0.1755], ["Mg", "8m", 0.2948, 0, 0.2524], ["Mg", "8n", 0.3097, 0.2821, 0], ["Zn", "4e", 0.1522, 0, 0], ["Zn", "4i", 0, 0, 0.3711], ["In", "2b", 0, 0.5, 0.5], ["In", "2d", 0.5, 0, 0.5]]}}, "notes_on_the_results": {"notes": ["No moments survive from a start with parallel spins."]}, "run_times": {"relaxation_and_ground_state": ["The learned potential PET-MAD, first guess at the structure, which DFT may not use (18 atoms): 13 s on 4 vCPUs (AMD EPYC).", "r²SCAN single point, 2 runs (18 atoms): 14 s (96 k-points, light settings) and 29 s (3×3×3 k-mesh, spin-polarised) on 4 vCPUs (AMD EPYC).", "r²SCAN single point, 2 runs (18 atoms): 12 s (96 k-points, spin-polarised, light settings) and 16 s (256 k-points) on 16 vCPUs (AMD EPYC).", "r²SCAN relaxation, 2 runs (18 atoms): 15 s (108 k-points, 5 steps) and 16 s (256 k-points, 4 steps) on 16 vCPUs (AMD EPYC).", "r²SCAN single point with band energies (18 atoms, 5×5×5 k-mesh, bands at 102 k-points): 17 s on 16 vCPUs (AMD EPYC).", "Together these used 24 vCPU-minutes."]}}